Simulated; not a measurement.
{"formula": "Cs2ZnMnF6", "space_group": "Fm-3m", "property": "magnetocrystalline anisotropy and orbital moments", "method": {"name": "r²SCAN with spin–orbit coupling, in the projected form, by second variation", "program": "dft", "known_error": "On insulators with first-row d³ or high-spin d⁵ ions in our tests, it missed the measured anisotropy by up to 0.35 meV per magnetic atom. On eight of those in the DFT code, second variation missed by up to 0.13 meV, which was half of that crystal's measured value, and gave the wrong sign for one with a tiny anisotropy. r²SCAN has no unique form for spins that can tilt. On 60 random magnets with small cells, in the DFT code but with older PAW data and coarser k-meshes, the spin–orbit part in its multicollinear form, which we trust less, differed from the projected form's by a median of 21%, and had the other sign for 6. In the projected form, second variation came within 10% of self-consistent runs for 56 of the 58 of those that had both."}, "notes": ["Spin–orbit coupling is added to the collinear state by second variation. In r²SCAN the spin moments within atomic spheres are Mn ±4.31 μB. This calculation leaves out the U, so its moments and gap differ from the ground state's. Without spin–orbit coupling, and on a rough k-mesh, the gap is about 3.5 eV.", "The anisotropy is for 0 K, and includes the dipolar energy.", "The remaining notes are on the crystal's structure and ground state.", "In our tests on five chlorides and bromides, the gap in r²SCAN with a U was up to 1.5 eV too narrow. We have tested no fluoride, whose gap may be several eV too narrow.", "r²SCAN+U can choose the wrong magnetic order, or give one to a crystal that really has none."], "caution": "Some of these results are doubtful; see the notes after them.", "structure": {"cell": {"a": 8.544}, "sites": [["Cs", "8c", 0.25, 0.25, 0.25], ["Zn", "4a", 0, 0, 0], ["Mn", "4b", 0.5, 0.5, 0.5], ["F", "24e", 0.2449, 0, 0]], "relaxed_in": "r²SCAN+U (U = 1.7 eV on Mn)", "starting_structure": "a calculated one from the Alexandria database"}, "values": {"anisotropy_constant_MJ_per_m3": -0.03, "anisotropy_energy_meV_per_magnetic_atom": -0.029, "easy_plane_at_right_angles_to": "c", "direction_is_clear_of_the_known_error": false}, "ground_state": {"method": "r²SCAN+U", "program": "dft", "energy_above_hull_meV_per_atom": 22, "magnetic_order": "antiferromagnetic"}, "notes_on_the_results": {"notes": ["In the calculated order, spins are opposed in 2/3 of the Mn–Mn pairs at 6.04 Å and in none at 8.54 Å. The real crystal's pattern can be another.", "The spins come out lying in the plane at right angles to c. Along c they cost 0.0291 meV per magnetic atom more, so K = −0.0299 MJ/m³. K is less than semilocal functionals usually miss by in an insulator, so which direction is easier isn't settled. The order has less symmetry than the crystal, and this is for the domain whose spins are reversed by the shortest step along [011] and kept by that along [110].", "In meV per magnetic atom, the energy along a less that along c is made of −0.0009 from spin–orbit coupling in second variation and −0.0283 from the dipolar fields between the atoms (without a sample's shape). Half the change in each element's spin–orbit energy is Cs −0.0001, Zn −0.0001, Mn −0.0007, F +0.0001. That splits what two elements cause together equally between them, and would add up to the first part if second order were exact.", "Orbital moments projected on orthogonalised (Löwdin) atomic orbitals are all under 0.002 μB.", "The dipolar part is summed over the spin density of the run without spin–orbit coupling. It leaves out each atom's field on itself, taking an atom to be all the points that lie nearest to it.", "In its projected form, r²SCAN sees the spin density only along the direction that is being tested, so a tilt of the spins away from that direction has no exchange field.", "The finest k-mesh has 256 points, with a smearing of 0.05 eV. The directions are compared by their free energies at that smearing. The PAW data and the cutoff, of 627 eV, are the defaults of the DFT code.", "The remaining notes are on the crystal's structure and ground state.", "Another structure of this formula, one built by analogy with a form of Cs₂NiMnF₆, in space group R3m, lies 22 meV per atom below the crystal."]}, "run_times": {"this_property": ["r²SCAN single point (20 atoms, 32 k-points, spin-polarised): 16 s on 4 vCPUs (Intel Xeon).", "NumPy and SciPy, dipolar sum over the spin density: 16 s on 4 vCPUs (Intel Xeon).", "r²SCAN single point with force-theorem magnetic anisotropy, continued from the converged state, 2 runs (20 atoms, 32 k-points, spin-polarised): 60 s and 2.7 min (256-point k-mesh for the non-self-consistent bands) on 4 vCPUs (Intel Xeon).", "Together these used 17 vCPU-minutes."]}}